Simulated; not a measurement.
{"step": "H in the O vacancy → the vacancy + H on a nearby anion, in a cell of charge +1", "site": "a vacancy of O", "place": "1.8 Å into the orthorhombic HfO₂ from interface 2, orthorhombic HfO₂(100) over amorphous SiO₂", "stack": "orthorhombic HfO₂(100) on amorphous SiO₂", "series": ["H in the O vacancy → the vacancy + H on a nearby anion, in a cell of charge +1, at the vacancy that O122 leaves in a stack of orthorhombic HfO₂(100) on amorphous SiO₂, and in stacks of the same bonding, by the share of Zr among Hf and Zr"], "model": "The clean cell has 261 atoms and is 11.3 × 11.3 Å in the plane. It repeats 13 Å of orthorhombic HfO₂ and 13 Å of amorphous SiO₂, with no vacuum. The periodic stack has 13 Å of orthorhombic HfO₂(100), at its own lattice, and 13 Å of amorphous SiO₂, with two abrupt interfaces and no hydrogen. The crystal's longest axis is normal to the interfaces, so it is polarised along them, and not across them. The glass was melted and quenched between the crystal's faces, with springs to keep the crystal whole, on the learned potential NEP89, and then annealed on the learned potential PET-MAD, while a restraint kept the layers from polarising along the normal. This one was chosen from 8 that r²SCAN relaxed, by their energies, gaps, built-in fields and odd coordinations. r²SCAN aged it by keeping whichever of 210 local disturbances lowered it, and relaxed its atoms and its period. It is one model of many possible local structures.", "method": "Plane-wave PAW DFT in our DFT code, with waves that fade out about a cutoff of 510 eV and end at 561, the one k-point (¼, ¼, ¼) and 0.01 eV of Gaussian smearing. A model of springs sketched routes for this step, with its possible partners and the sides from which they meet. A learned potential followed those, and proposed 4 routes. The meta-GGA r²SCAN took a single point at each one's top, and relaxed the ends of the lowest 2, with all atoms free in a fixed lattice. It ran a climbing-image nudged elastic band of five inner images on 1 of them. The screened hybrid HSE06 then relaxed that route's ends and band again. The values in the double range-separated hybrid HISS are single points on HSE06's structures. A charge's periodic images are removed by this study's own solution of Komsa and Pasquarello's model for layered dielectrics. A band edge is the bulk's in the same functional, lined up by the potential in its layer. Every functional's start, top and end were solved with a search for lower electronic states. This is one step at one site of one model, and another mechanism can be lower. The energies have no vibrations, tunnelling or temperature.", "known_errors": "Against 10 measured activation energies of H₂'s reaction with dangling bonds and of the H's loss, with zero-point terms, HSE06 was 0.35 eV off on average (16% of their size). That missed our marks, but beat predicting no change between like cases. The others' mean misses were: HISS 0.36 eV (17%), r²SCAN 0.39 eV (18%). At the Si and Ge of a channel, its barriers counted from H₂ in the gas were on average 0.33 eV too low (21%), and its energies to free an H atom 0.48 eV too high (18%). Some of the measured barriers count from H₂ dissolved in the oxide, which could move that first error by 0.1 eV (6%) either way. Those are all in Si, SiGe, SiC or SiO₂, and no other material's, passivant's or step's energy was checked. In 162 cases drawn at random, a wider search from another seed found a top over 0.1 eV lower in r²SCAN for 11, by up to 1.05 eV (65% of its barrier). In 124 cases, VASP's r²SCAN barrier on the same structures differed by 0.01 eV on average (0.9%).", "conventions": "The reaction energy is the end's less the start's. Each is this route's own local minimum, with the reactants or the products side by side, and their lowest form can lie well under it. Atoms keep their numbers in the clean stack, but for added ones and the site's own H, which follow those, and z runs across the layers. Each near atom is given in one periodic image, so a bond may cross the cell's edge. An IAO charge is an atom's charge in our DFT code's intrinsic atomic orbitals. This thin cell's gap is wider than the bulk's, so it can hold a carrier on atoms that it would leave in a thick layer.", "bonds_in_HSE06": {"broken": ["Hf4–H262", "Hf8–H262", "Hf13–H262"], "formed": ["O208–H262"]}, "barrier_eV": {"HSE06": 2.4, "HISS": 2.59, "r²SCAN": 2.42}, "reverse_barrier_eV": {"HSE06": 0.98, "HISS": 1.12, "r²SCAN": 0.85}, "reaction_energy_eV": {"HSE06": 1.42, "HISS": 1.47, "r²SCAN": 1.56}, "agreement_of_the_functionals": {"spread_of_the_barrier": "0.19 eV, or 8% of HSE06's barrier", "all_give_the_reaction_energy_one_sign": true}, "paths": {"HSE06": {"distance_along_it_angstrom": [0.0, 0.66, 1.21, 1.86, 2.48, 3.2, 3.89], "uncorrected_energy_eV": [0.0, 0.26, 1.02, 2.4, 1.98, 1.56, 1.38], "lengths_angstrom": {"Hf4–H262": [2.06, 2.01, 1.99, 2.06, 2.46, 2.95, 3.0], "Hf8–H262": [2.14, 2.03, 2.04, 2.38, 2.7, 3.19, 3.76], "Hf13–H262": [2.32, 2.79, 3.29, 3.77, 4.21, 4.73, 5.01], "O208–H262": [2.69, 2.38, 1.93, 1.22, 0.97, 0.96, 0.96]}}, "r²SCAN": {"distance_along_it_angstrom": [0.0, 0.66, 1.22, 1.87, 2.49, 3.25, 3.86], "uncorrected_energy_eV": [0.0, 0.28, 1.09, 2.41, 2.09, 1.66, 1.51], "lengths_angstrom": {"Hf4–H262": [2.05, 2.01, 1.99, 2.07, 2.48, 2.98, 3.0], "Hf8–H262": [2.15, 2.02, 2.04, 2.38, 2.69, 3.25, 3.73], "Hf13–H262": [2.31, 2.79, 3.3, 3.78, 4.22, 4.76, 4.98], "O208–H262": [2.68, 2.37, 1.9, 1.21, 0.97, 0.96, 0.97]}}}, "hydrogen's_vibrations_in_r²SCAN": {"moving_atoms_with_all_others_held": ["H262"], "harmonic_modes_per_cm": {"start": [745, 977, 1432], "top": ["1172i", 851, 1504], "end": [546, 861, 3621]}, "zero_point_energy_to_add_eV": {"barrier": {"H": -0.05, "D": -0.035}, "reverse_barrier": {"H": -0.166, "D": -0.117}, "reaction_energy": {"H": 0.116, "D": 0.082}}}, "rates": {"about": "Estimates as (kT/h) exp(−barrier/kT), with any zero-point term above, and with no entropy or tunnelling. They are for atoms that already lie as at that end, so the supply of a reactant isn't in them. A barrier under 0.15 eV has none, nor has a path with no top between its ends, or an end that is held or that lies over a dip. The isotope ratio is from the harmonic partition functions of the modes above. An error of 0.1 eV is a factor of 18 at 125 °C, and of 6 at 400 °C.", "forward at 125 °C": {"log10_per_second": {"HSE06": -16.8, "HISS": -19.2, "r²SCAN": -17.1}, "spread_in_decades": 2.4, "rate_over_that_with_D_for_every_moving_H": 1.6}, "forward at 400 °C": {"log10_per_second": {"HSE06": -4.4, "HISS": -5.9, "r²SCAN": -4.6}, "spread_in_decades": 1.5, "rate_over_that_with_D_for_every_moving_H": 1.5}, "reverse at 125 °C": {"log10_per_second": {"HSE06": 2.6, "HISS": 0.8, "r²SCAN": 4.3}, "spread_in_decades": 3.5, "rate_over_that_with_D_for_every_moving_H": 4.6}, "reverse at 400 °C": {"log10_per_second": {"HSE06": 7.1, "HISS": 6.0, "r²SCAN": 8.0}, "spread_in_decades": 2.0, "rate_over_that_with_D_for_every_moving_H": 2.6}}, "electrons_in_HSE06": {"gap of orthorhombic HfO₂, eV": 6.03, "start": {"iao_charges": {"H262": -0.35, "Hf4": 1.57, "Hf8": 1.51, "Hf13": 1.51, "O208": -0.87}, "localised orbitals over the valence edge of orthorhombic HfO₂": [{"eV": -0.13, "spin": "both", "filling": 1.0, "largest_shares": {"O208": 0.25, "O143": 0.08, "O230": 0.08, "O216": 0.07}}, {"eV": 5.81, "spin": "both", "filling": 0.0, "largest_shares": {"Hf4": 0.16, "H262": 0.11, "Hf13": 0.07, "Hf8": 0.05}}]}, "top": {"iao_charges": {"H262": 0.11, "Hf4": 1.39, "Hf8": 1.32, "Hf13": 1.45, "O208": -0.84}, "localised orbitals over the valence edge of orthorhombic HfO₂": [{"eV": 2.48, "spin": "both", "filling": 1.0, "largest_shares": {"H262": 0.33, "Hf4": 0.13, "O208": 0.12, "Hf8": 0.12}}, {"eV": 5.66, "spin": "both", "filling": 0.0, "largest_shares": {"Hf4": 0.19, "Hf13": 0.1, "H262": 0.08, "Hf8": 0.07}}]}, "end": {"iao_charges": {"H262": 0.43, "Hf4": 1.36, "Hf8": 1.28, "Hf13": 1.35, "O208": -0.78}, "localised orbitals over the valence edge of orthorhombic HfO₂": [{"eV": 2.95, "spin": "both", "filling": 1.0, "largest_shares": {"Hf4": 0.26, "Hf8": 0.21, "Hf13": 0.15, "O110": 0.06}}, {"eV": 5.67, "spin": "both", "filling": 0.0, "largest_shares": {"Hf4": 0.2, "Hf13": 0.08, "Hf8": 0.08, "O109": 0.05}}]}}, "ends_in_HSE06": {"start": [{"atom": "H262", "bonds_angstrom": {"Hf4": 2.057, "Hf8": 2.145, "Hf13": 2.322}, "bond_angles_degrees": [107.7, 122.7, 128.2]}, {"atom": "Hf4", "bonds_angstrom": {"O208": 2.033, "H262": 2.057, "O200": 2.096, "O109": 2.13, "O143": 2.18, "O113": 2.197, "O248": 2.295}}, {"atom": "Hf8", "bonds_angstrom": {"O136": 1.925, "O111": 2.102, "O93": 2.135, "H262": 2.145, "O227": 2.197, "O110": 2.23, "O261": 2.233}}, {"atom": "Hf13", "bonds_angstrom": {"O87": 2.002, "O72": 2.019, "O91": 2.041, "O110": 2.092, "O112": 2.217, "H262": 2.322, "O64": 2.373}}, {"atom": "O208", "bonds_angstrom": {"Si151": 1.613, "Hf4": 2.033}, "bond_angles_degrees": [100.8]}], "end": [{"atom": "H262", "bonds_angstrom": {"O208": 0.964}}, {"atom": "Hf4", "bonds_angstrom": {"O109": 2.062, "O113": 2.103, "O200": 2.166, "O143": 2.217, "O208": 2.302, "O248": 2.307}}, {"atom": "Hf8", "bonds_angstrom": {"O136": 1.926, "O93": 2.12, "O111": 2.159, "O110": 2.263, "O261": 2.263, "O227": 2.297}}, {"atom": "Hf13", "bonds_angstrom": {"O87": 2.0, "O91": 2.05, "O72": 2.091, "O110": 2.093, "O112": 2.25, "O64": 2.46}}, {"atom": "O208", "bonds_angstrom": {"H262": 0.964, "Si151": 1.676, "Hf4": 2.302}, "bond_angles_degrees": [98.4, 123.2, 129.1]}]}, "near_atoms_in_HSE06_angstrom": {"start": {"H262": [0.06, -0.06, 1.6], "O208": [-0.77, 0.04, -0.96], "Hf4": [-1.82, 0.12, 0.78], "Hf8": [1.81, 1.1, 1.18], "O136": [0.69, 2.39, 0.28], "Si151": [-1.58, 1.11, -1.86], "O261": [2.57, -0.64, 0.0], "O248": [-1.75, -2.1, 0.21], "O143": [-2.27, 1.83, -0.5], "O188": [1.01, -2.93, -0.37], "O110": [2.18, -0.63, 2.53], "O109": [-2.09, 1.63, 2.26], "O198": [-0.73, 1.92, -2.97], "O200": [-3.55, -0.49, -0.23], "Si170": [-3.05, -1.97, -0.76], "O91": [-1.17, -2.25, 2.82], "Hf13": [0.46, -1.27, 3.54], "O93": [1.15, 2.26, 2.85], "O245": [-2.7, 0.38, -2.81], "O133": [1.61, -0.66, -3.47], "O112": [1.13, -2.96, 2.27], "O260": [-0.86, -1.33, -3.6], "O113": [-3.23, -0.64, 2.28], "O87": [-0.63, 0.25, 4.26], "Si160": [-2.43, -1.09, -3.44]}, "top, those over 0.1 Å from the start": {"H262": [0.0, 0.0, 0.0], "O208": [-0.69, -0.05, -1.01], "Hf4": [-1.85, 0.07, 0.91], "O136": [0.78, 2.49, 0.17], "O143": [-2.17, 1.77, -0.42]}, "end, those over 0.1 Å from the start": {"H262": [-0.2, -0.66, -1.5], "O208": [-0.65, 0.07, -1.07], "Hf4": [-1.76, 0.09, 0.95], "O143": [-2.15, 1.76, -0.45], "Hf13": [0.44, -1.22, 3.44], "O260": [-0.84, -1.29, -3.5]}}, "run_times": ["r²SCAN relaxation in our DFT code (261 atoms): 95 s on 16 vCPUs (AMD EPYC).", "r²SCAN single point with a search for lower states in our DFT code (261 atoms): 261 s on 16 vCPUs (AMD EPYC).", "sketches of the reaction's routes from a model of springs: 4 s on 2 vCPUs (Intel Xeon).", "searches for saddles and their ends with a learned potential, and not DFT (261 atoms): 21 s on one shared H100.", "r²SCAN single point in our DFT code, 4 runs (261 atoms): 110 to 137 s each on 16 vCPUs (AMD EPYC 9755, Intel Xeon 6975P-C).", "r²SCAN relaxation of a reaction's end in our DFT code, 4 runs (261 atoms): 182 to 517 s each on 16 vCPUs (AMD EPYC, AMD EPYC 9755, Intel Xeon).", "r²SCAN elastic band in our DFT code (261 atoms): 47 s on one H100.", "r²SCAN single point with a search for lower states in our DFT code, 3 runs (261 atoms): 18 to 28 s each on one H100.", "HSE06 relaxation in our DFT code (261 atoms): 481 s on 32 vCPUs (AMD EPYC).", "HSE06 single point with a search for lower states in our DFT code (261 atoms): 63 s on one H200.", "HSE06 relaxation of a reaction's end in our DFT code, 2 runs (261 atoms): 21 s each on one H100.", "HSE06 elastic band in our DFT code (261 atoms): 134 s on one H100.", "HSE06 single point with a search for lower states in our DFT code, 3 runs (261 atoms): 61 to 68 s each on one H100.", "HISS single point with a search for lower states in our DFT code, 3 runs (261 atoms): 76 to 86 s each on one H100.", "HISS single point with a search for lower states in our DFT code (261 atoms): 75 s on one H200.", "r²SCAN displacements of hydrogen in our DFT code, 3 runs (261 atoms): 400 to 537 s each on 16 vCPUs (Intel Xeon 6975P-C)."]}